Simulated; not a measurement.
{"formula": "HfZr2N", "space_group": "Cmc2_1", "property": "Bader charges", "method": {"name": "r²SCAN, with Bader's analysis of the density", "program": "our DFT code", "known_error": "In our tests on over 100 crystals, our DFT code's and VASP's mean charges of an element differed by 0.01 e in the median, and by about 0.3 e at most, in perchlorates, where our DFT code's match a calculation with all the electrons."}, "notes": ["Sites are numbered by element in the order of the structure's list, and are given only where an element's atoms differ by 0.05 e or more.", "A Bader charge is not an oxidation state: in a salt it's usually smaller, and in an alloy it also counts how the atoms share the space.", "Our own script averages the atoms' charges, and gives any maximum of the density on a bond between two like atoms of a non-metal or metalloid to those atoms.", "Electrons between the atoms, as in an electride, count as an atom's unless the density has a maximum there.", "The values leave out spin–orbit coupling."], "values": {"mean_charges_e": {"Hf": 0.54, "Zr": 0.76, "N": -1.97}, "charges_of_unlike_sites_e": {"Zr1": 1.1, "Zr2": 0.43}, "mean_basin_volumes_Å3": {"Hf": 20.9, "Zr": 19.1, "N": 12.1}, "electrons_outside_the_atoms_per_formula_unit": 0.1}, "structure": {"cell": {"a": 3.236, "b": 17.011, "c": 5.204}, "sites": [["Hf", "4a", 0, 0.1144, 0], ["Zr", "4a", 0, 0.2226, 0.4789], ["Zr", "4a", 0, 0.4418, -0.0003], ["N", "4a", 0, 0.3344, 0.7323]], "relaxed_in": "r²SCAN", "starting_structure": "a calculated one from the Alexandria database"}, "ground_state": {"method": "r²SCAN", "program": "our DFT code", "energy_above_hull_meV_per_atom": 16, "magnetic_order": "none"}, "notes_on_the_results": {"notes": ["The density has maxima away from the nuclei, whose 0.10 electrons per formula unit belong to no atom."]}, "run_times": {"this_property": ["Our DFT code, r²SCAN single point with Bader charges (8 atoms, 630 k-points): 60 s on 4 vCPUs (AMD EPYC)."]}}